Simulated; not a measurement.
{"formula": "Ca[B(OH)4]2", "space_group": "P-1", "property": "band gap under pressure", "method": {"name": "r²SCAN+rVV10, from cells of slightly less and more volume with the shape and atoms relaxed, at 0 K", "program": "dft", "known_error": "In our tests of r²SCAN on nine mostly stiff crystals without moments, the gap's dE/d ln V was on average 1.0 eV from the measured one and its dE/dP 7 meV per GPa, though a soft crystal's error per GPa can be many times that."}, "notes": ["The remaining notes are on the crystal's structure and ground state.", "The gap in r²SCAN+rVV10 is typically 20 to 30% too narrow, by our tests."], "caution": "Some of these results are doubtful; see the notes after them.", "values": {"gap_slope_with_pressure_meV_per_GPa": null, "gap_slope_with_log_volume_eV": null, "least_direct_gap_slope_with_log_volume_eV": null, "hydrostatic_bulk_modulus_GPa": null}, "structure": {"cell": {"a": 5.599, "b": 7.79, "c": 7.701, "alpha": 64.79, "beta": 71.62, "gamma": 71.89}, "sites": [["Ca", "2i", 0.1733, 0.2408, 0.3069], ["H", "2i", -0.0681, 0.869, 1.0111], ["H", "2i", 0.1359, 0.7931, 0.2905], ["H", "2i", 0.1235, 0.3789, 0.7049], ["H", "2i", 0.3446, 0.4522, 0.4564], ["H", "2i", 0.195, 0.5909, 0.9647], ["H", "2i", 0.3647, 0.801, 0.578], ["H", "2i", 0.4449, 0.0635, 0.7891], ["H", "2i", 0.4347, 0.821, 0.0519], ["B", "2i", 0.1723, 0.9752, 0.7368], ["B", "2i", 0.3933, 0.4425, 0.7871], ["O", "2i", 0.0071, 0.1477, 0.1138], ["O", "2i", 0.0537, 0.1833, 0.6773], ["O", "2i", 0.1897, 0.4934, 0.6744], ["O", "2i", 0.2297, 0.9193, 0.5655], ["O", "2i", 0.2835, 0.4588, 0.9772], ["O", "2i", 0.4036, 0.9412, 0.8084], ["O", "2i", 0.4304, 0.42, 0.3378], ["O", "2i", 0.467, 0.7582, 0.1858]], "relaxed_in": "r²SCAN+rVV10", "starting_structure": "a calculated one from the Materials Project"}, "ground_state": {"method": "r²SCAN+rVV10", "program": "dft", "energy_above_hull_meV_per_atom": 4, "band_gap_eV": 5.87, "magnetic_order": "none"}, "notes_on_the_results": {"notes": ["Under pressure the cell's shape doesn't follow smoothly, so the numbers that follow may be far off, and don't count as results. With 2% less and more volume (steps of 0.02 in ln V), and the shape and atoms relaxed, the pressure changes by +1.20 and −1.06 GPa, which is a bulk modulus of 56.3 GPa. Each 1% of volume changes a by 0.29%, b by 0.33% and c by 0.40%, and the angles too. The r²SCAN+rVV10 gap changes by +93 meV when squeezed and by −90 meV when stretched, so dE/d ln V is −4.56 eV and dE/dP is 80.9 meV per GPa. The least direct gap changes by +95 meV when squeezed and by −93 meV when stretched, so its dE/d ln V is −4.71 eV and its dE/dP is 83.6 meV per GPa.", "Its elastic constants didn't settle whether the structure is mechanically stable, and these results are for it with its symmetry kept."]}, "run_times": {"this_property": ["r²SCAN+rVV10 relaxation in a fixed cell, 11 runs (38 atoms, 160 k-points): from 21 s (1 step) to 96 s (7 steps) on 16 vCPUs (Intel Xeon), summing to 10 min.", "r²SCAN+rVV10 single point with band energies, 3 runs (38 atoms, 36 k-points, bands at 83 k-points): 9 to 36 s each on 16 vCPUs (Intel Xeon), summing to 59 s.", "Together these used 3.0 vCPU-hours."]}}